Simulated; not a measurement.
{"formula": "Ge", "space_group": "Fd-3m", "property": "relaxed structure and formation energy", "method": {"name": "r²SCAN", "program": "dft", "known_error": "On elements in our tests, it missed measured volumes by 1.5% on average."}, "notes": ["A learned potential took the relaxation's first steps, and DFT finished it. No distortion of lower symmetry was looked for, except any that an order of spins or orbitals brings, so the crystal may be unstable against one.", "The hull is built from a list of measured and predicted phases of these elements, in the same method. Most of those were relaxed by a learned potential and then loosely by DFT, which in a few left the potential's cell as it was.", "The formation energy is relative to diamond Ge."], "caution": "Some of these results are doubtful; see the notes after them.", "values": {"formation_energy_eV_per_atom": 0.0, "energy_above_hull_meV_per_atom": 0, "cohesive_energy_eV_per_atom": 3.88, "band_gap_eV": 0.37, "gap_is_direct": true, "least_direct_gap_eV": 0.37, "density_g_per_cm3": 5.29, "volume_Å3_per_atom": 22.82, "magnetic_order": "none", "dimensions_of_bonding": 3, "is_polar": false, "nearest_neighbours_Å": {"Ge–Ge": 2.46}, "neighbours": {"Ge": "4 Ge at 2.46 Å [tetrahedron]"}}, "measured": ["Measured at 298 K: a = 5.658 Å (Hom et al., Journal of Applied Crystallography, 1975; COD 9011999). The relaxed volume is 0.8% larger.", "The measured cohesive energy is 3.89 eV per atom, with the zero-point energy taken out (quoted by Jana and Śmiga, arXiv:2611.38481, 2026).", "The measured spin–orbit splitting of the valence-band top is 0.29 eV (quoted by Tesch et al., arXiv:1801.00549, 2018).", "The measured electron mass is 0.12 mₑ, a conductivity mass (quoted by Marsusi et al., arXiv:2209.13522, 2022).", "The measured electron mass is 0.081 mₑ, transverse (quoted by Harada et al., Scientific Reports, 2025).", "The measured hole mass is 0.0427 mₑ, light (quoted by Harada et al., Scientific Reports, 2025).", "The measured positron lifetime in the perfect crystal is 228 ps (quoted by Makkonen and Puska, arXiv:0704.2168, 2007).", "The measured positron lifetime in a vacancy of Ge is 272 ps, at 35 K, on proton-irradiated, weakly n-type germanium (Slotte et al., Physical Review B, 2011).", "The measured bulk modulus is 74 GPa, from ultrasonic transit times under pressure, on a single crystal (Gauthier et al., Review of Scientific Instruments, 2003).", "The measured isotropic shear modulus is 55.3 GPa (quoted by Toher et al., arXiv:1611.05714, 2016).", "The measured isotropic Poisson's ratio is 0.207 (quoted by Toher et al., arXiv:1611.05714, 2016).", "The measured hardness is about 7.65 GPa, a Knoop hardness, near room temperature, on a single crystal (quoted by Cho et al., arXiv:2605.29079, 2026).", "The measured Debye temperature is 374 K, in the low-temperature limit (quoted by Chen and Sundman, Acta Materialia, 2001).", "The measured pressure of the first change of structure is about 10 GPa, to the β-tin structure, at room temperature, from the thermoelectric power, on a single crystal (Korobeinikov et al., Scientific Reports, 2017).", "The measured melting point is 1211 K (quoted by Beránek et al., arXiv:2301.02153, 2023).", "The measured heat capacity is 23.22 J/(K·mol of atoms), at 298 K (assessed by Robie and Hemingway, U.S. Geological Survey Bulletin 2131, 1995).", "The measured standard entropy is 31.09 J/(K·mol of atoms), at 298 K (assessed by Robie and Hemingway, U.S. Geological Survey Bulletin 2131, 1995).", "The measured linear thermal expansion is 5.67 × 10⁻⁶/K, at 293 K (assessed by Corruccini and Gniewek, NBS Monograph 29, 1961).", "The measured Grüneisen parameter is 0.785, at room temperature, from expansion, elasticity and heat capacity, on a single crystal (assessed by Childs, Aerospace Report No. TR-2002(8565)-7, 2002).", "The measured thermal conductivity of the lattice is 59.8 W/(m K), at 300 K (quoted by Gibin et al., Physics of the Solid State, 2023).", "The measured highest Raman-active phonon that isn't an LO mode is 300 cm⁻¹, at room temperature, by Raman spectroscopy, on intrinsic Ge (Prucnal et al., Materials, 2020).", "The measured static permittivity is about 16, at room temperature (quoted by Varma et al., Materials, 2026).", "The measured refractive index is 4.003, for light of 9.72 μm, at 300 K (quoted by Durvasula and Murarka, GACIAC HB-84-01, 1984).", "The measured electron mobility is 3900 cm²/(V s) (quoted on the web site oreilly.com).", "The measured hole mobility is 1900 cm²/(V s) (quoted on the web site oreilly.com).", "The measured ionisation energy is 4.8 eV, on the (111) face (quoted by Chen and Pasquarello, Physical Review B, 2014).", "The measured heat of fusion is 37.04 kJ per mole of atoms (quoted by Beránek et al., arXiv:2301.02153, 2023).", "The measured elastic constants are C₁₂ = 48.3 GPa and C₄₄ = 67.1 GPa, at room temperature, by ultrasonic waves, on a single crystal (quoted by Yousefpour and Bhattacharya, arXiv:2612.09144, 2026).", "The measured elastic constant C₁₁ is 128.5 GPa (quoted by Gusev, Scientific Reports, 2021).", "Zero-point motion, which a calculated cohesive energy leaves out, lowers the real one.", "A measured gap includes the effects of vibrations and of spin–orbit coupling, which usually narrow it, and an optical one is lower again by the exciton's binding. Where the gap is indirect, a value that isn't said to be direct or indirect may be the lowest direct gap.", "Measured: cohesive energy 372 kJ/mol (diamond structure).", "Measured: cohesive energy 3.9 eV per atom (sublimation energy).", "Measured: cohesive energy 3.85 eV per atom (diamond, 0 K).", "Measured: density 5.36 g/cm³ (diamond, 293 K).", "Measured: density 5.323 g/cm³ (cubic, 298 K).", "Measured: density 5.35 g/cm³ (diamond cubic, given as specific gravity).", "Measured: volume 22.64 Å³/atom (298 K, diffraction).", "Measured: volume 22.63 Å³/atom (298 K, diffraction)."], "structure": {"origin_choice": 2, "cell": {"a": 5.673}, "sites": [["Ge", "8a", 0.125, 0.125, 0.125]], "relaxed_in": "r²SCAN", "before_relaxation": {"source": "a measured one from the Crystallography Open Database", "space_group": "Fd-3m", "origin_choice": 2, "cell": {"a": 5.658}, "sites": [["Ge", "8a", 0.125, 0.125, 0.125]]}}, "notes_on_the_results": {"notes": ["With a gap as narrow as this crystal's, r²SCAN can put the wrong valley lowest, as it does in Ge.", "Another structure of this formula, one from the Materials Project in space group P6_3/mmc, lies 7 meV per atom above the crystal.", "The relaxed crystal is itself among the listed phases, one from the Materials Project, and the Materials Project or the COD lists a sample in its space group.", "No moments survive from a start with parallel spins.", "The band gap is direct, at Γ.", "In r²SCAN, a gap as narrow as this crystal's is often half the real one, or less."]}, "run_times": {"relaxation_and_ground_state": ["r²SCAN single point, 2 runs (2 atoms): 1 s (9×9×9 k-mesh) and 2 s (6×6×6 k-mesh, spin-polarised) on 4 vCPUs (Intel Xeon 6975P-C).", "r²SCAN relaxation (2 atoms, 7×7×7 k-mesh, 4 steps): 2 s on 4 vCPUs (Intel Xeon 6975P-C).", "r²SCAN single point with band energies, 3 runs (2 atoms, 8×8×8 k-mesh): from 3 s (bands at 13 k-points) to 4 s (bands at 9 k-points) on 4 vCPUs (Intel Xeon), summing to 11 s.", "Together these used 64 vCPU-seconds."]}}